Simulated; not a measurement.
{"formula": "CeGdCu2O2Se2", "space_group": "P4mm", "property": "Bader charges", "method": {"name": "r²SCAN, with Bader's analysis of the density", "program": "our DFT code", "known_error": "In our tests on over 100 crystals, our DFT code's and VASP's mean charges of an element differed by 0.01 e in the median, and by about 0.3 e at most, in perchlorates, where our DFT code's match a calculation with all the electrons."}, "notes": ["A Bader charge is not an oxidation state: in a salt it's usually smaller, and in an alloy it also counts how the atoms share the space.", "Our own script averages the atoms' charges, and gives any maximum of the density on a bond between two like atoms of a non-metal or metalloid to those atoms.", "The remaining notes are on the crystal's structure and ground state.", "r²SCAN leaves the 4f electron of trivalent Ce at the Fermi level, which can make an insulator a metal. A partly filled 4f shell has several states in r²SCAN, and a calculation can end in one that is up to 0.1 eV per atom above the lowest. r²SCAN binds monovalent Cu in oxides too weakly against divalent Cu and the metal, by about 0.1 eV for each Cu atom in our test against measurement. So it makes Cu₂O unstable against CuO and Cu, though the real one is stable.", "Beside the open 4f shell of trivalent Ce, Eu or Yb, the gap in r²SCAN usually opens at the 4f levels, and was 4 to 8 times too narrow in our tests on five oxides.", "r²SCAN can choose the wrong magnetic order, or give one to a crystal that really has none."], "caution": "The crystal's structure or ground state is in some doubt; see the notes after the results.", "values": {"mean_charges_e": {"Ce": 2.0, "Gd": 2.07, "Cu": 0.35, "O": -1.34, "Se": -1.04}, "mean_basin_volumes_Å3": {"Ce": 18.4, "Gd": 15.7, "Cu": 13.4, "O": 12.5, "Se": 25.8}}, "structure": {"cell": {"a": 3.962, "c": 8.763}, "sites": [["Ce", "1a", 0, 0, 0], ["Gd", "1b", 0.5, 0.5, 0.2715], ["Cu", "2c", 0.5, 0, 0.6347], ["O", "2c", 0.5, 0, 0.1427], ["Se", "1a", 0, 0, 0.4609], ["Se", "1b", 0.5, 0.5, 0.8093]], "relaxed_in": "r²SCAN", "starting_structure": "a calculated one from the Open Quantum Materials Database"}, "ground_state": {"method": "r²SCAN", "program": "our DFT code", "energy_above_hull_meV_per_atom": 27, "magnetic_order": "ferrimagnetic", "kind_of_order_is_decided_in_this_method": false}, "notes_on_the_results": {"notes": ["The remaining notes are on the crystal's structure and ground state.", "The magnetic order is undecided, since the lowest states are too close to rank with confidence.", "A distortion to a lower symmetry shifts atoms by up to 0.02 Å, which is averaged out in the structure that is given."]}, "run_times": {"this_property": ["Our DFT code, r²SCAN single point with Bader charges (16 atoms, 150 k-points, spin-polarised): 8.5 min on 16 vCPUs (Intel Xeon)."]}}